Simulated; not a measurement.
{"formula": "MgNbRu2", "space_group": "P4/mmm", "property": "surface energy and work function", "of": {"face": "(1 0 0)", "terminations": ["MgNb, with 2 Ru at 1.57 Å beneath it as cut", "2 Ru, with MgNb at 1.57 Å beneath it as cut"]}, "method": {"name": "r²SCAN on a slab", "program": "dft", "known_error": "In our r²SCAN tests, work functions were 0.2 eV too low on average and up to 0.7 (37 faces of 16 crystals), and five elements' mean surface energies within 21% of measurement; compounds' are untested."}, "notes": ["The surface stress is rough: in our test on one face of a metal, it went from 0.8 to 1.9 N/m with the mesh and the thickness.", "The slab's two sides differ, so its energy and stress are their means, and any pair of numbers is in the order of the terminations.", "The slab is bare and stoichiometric. A learned potential (PET-OMat) chose its cut and starting positions, from which r²SCAN relaxed it, with its middle held. A reconstruction may have been missed, and no other thickness was tried."], "values": {"mean_surface_energy_J_per_m2": 2.7, "work_function_eV": [3.45, 4.04], "mean_tensile_surface_stress_averaged_over_directions_N_per_m": 0.7, "outer_atoms_move_out_from_slab_middle_A": [{"Mg": 0.09, "Nb": -0.16}, {"Ru": -0.22}]}, "structure": {"cell": {"a": 3.136, "c": 6.247}, "sites": [["Mg", "1a", 0, 0, 0], ["Nb", "1b", 0, 0, 0.5], ["Ru", "2h", 0.5, 0.5, 0.2606]], "relaxed_in": "r²SCAN", "starting_structure": "a calculated one from the Open Quantum Materials Database", "slab": {"atoms": 20, "thickness_A": 15.7, "surface_cell": {"a": 3.14, "b": 6.25, "gamma": 90.0}}}, "ground_state": {"method": "r²SCAN", "program": "dft", "energy_above_hull_meV_per_atom": 0, "magnetic_order": "none"}, "notes_on_the_results": {"notes": ["The cut breaks 20.4 Mg–Ru (2.75 Å), 20.4 Nb–Ru (2.67 Å), 10.2 Ru–Ru (3.14 Å), 5.1 Mg–Mg (3.14 Å) and 5.1 Nb–Nb (3.14 Å) bonds per nm², for the two new faces together.", "Another cut of this face gives 2.49 J/m²."]}, "run_times": {"this_property": ["The learned potential PET-OMat, first guess at the structure, which DFT may not use (4 atoms): 10 s on 4 vCPUs (AMD EPYC).", "The learned potential PET-OMat, screening and relaxations of candidate slabs, 3 runs (at most 112 atoms): from 34 s (1 face) to 61 s (14 faces) on 16 vCPUs, summing to 2.1 min.", "r²SCAN relaxation in a fixed cell, 5 runs (cell with vacuum): from 14 s (12 atoms, 144 k-points, 4 steps) to 1.8 min (20 atoms, 72 k-points, 6 steps) on 16 vCPUs, summing to 3.9 min.", "r²SCAN single point, 6 runs: from 10 s (4 atoms, 3,564 k-points) to 88 s (8 atoms, 1,728 k-points) on 4 vCPUs, summing to 3.9 min.", "r²SCAN single point, 4 runs (cell with vacuum): from 37 s (40 atoms, 90 k-points) to 76 s (48 atoms, 72 k-points) on 16 vCPUs, summing to 3.8 min.", "Together these used 2.9 vCPU-hours.", "These runs were for 5 cuts of its faces together."]}}